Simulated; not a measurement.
{"material": "amorphous Tm₀.₆Ga₀.₄O₁.₅ on InGaAs₂", "family": "amorphous insulators on silicon, germanium and other cubic channels", "design": {"channel": "InGaAs2", "host": "Tm", "guest": "Ga", "share": 0.4, "nitrogen": 0}, "what": "one cell of amorphous Tm₀.₆Ga₀.₄O₁.₅", "formula": "Ga17Tm25O63", "method": "Quenched from the melt with the learned potential PET-MAD, which also gave the vibrations, and relaxed with its cell in r²SCAN (our DFT code). The gap with vibrations is from one snapshot, so its difference from the gap at rest is noisy. A gap is at Γ. It passes over one filled level for every 20 anions, and up to as many empty ones that are spread over fewer than ten atoms. The optical permittivity is from r²SCAN in VASP.", "check_against_measurements": {"summary": "This method failed its check, against internal photoemission from one group on 12 channels and photoemission from seven groups on silicon. Between channels, a change in the insulator's conduction edge over the channel's valence edge was 0.68 eV off (root mean square), where 0.5 was allowed and predicting no change gives 0.70. A change of insulator was 0.69 eV off for electrons, against 0.64, and 0.87 for holes, against 0.92. Without silica, both were about twice as far off as predicting no change. Against internal photoemission, the conduction edges of insulators other than silica lay 0.5 eV too low on silicon, on average, and 0.5 eV too high on germanium. Barriers for holes were 0.7 eV too high on average, and Al₂O₃'s and HfO₂'s on silicon 0.9 to 2.3 eV too high. Nine of the alloy channels weren't compared, SiGe among them. The channel's gap, which the barrier for electrons subtracts, is unchecked, as are the density, the permittivity and the bonds.", "properties": {}}, "known_limit": "Where our DFT code holds a lanthanide's 4f shell in the core, it uses pslibrary's PAW files with an added f projector. That projector was set by agreement with VASP, so a repeat in VASP isn't wholly independent.", "caveats": ["The learned potential treated Tm as Lu. DFT has Tm with its 4f shell in the core, so the edges leave out any 4f levels.", "By our own rule, a cell is partly crystallised if its cations' strongest Bragg peak is over half a perfect crystal's. Glassy ones have 0.15 to 0.4 of it, and some lie between.", "The hybrid's gaps of these glasses can miss those of real films by about 2 eV either way. Silica's is 9.9 eV against a measured 8.9 (Afanas'ev and Stesmans, 2000)."], "quench_ps": 14.4, "partly_crystallised": false, "density_g_cm3": 7.66, "optical_permittivity_zz": 3.612, "gap_ev": {"r2scan": 3.556, "hse06": 4.619, "dielectric_dependent_pbe0": 5.614, "dielectric_dependent_pbe0_with_vibrations": 5.339}, "cations": {"Ga": {"anions_around": 4.176, "median_bond_angstrom": 1.861}, "Tm": {"anions_around": 6.64, "median_bond_angstrom": 2.266}}, "largest_force_left_ev_angstrom": 0.018, "structure_from_learned_potential": {"lattice_angstrom": [[11.151, 0.0, 0.0], [0.0, 11.151, 0.0], [0.0, 0.0, 11.151]], "sites_fractional": [["Tm", 0.2995, 0.668, 0.6888], ["O", 0.1258, 0.2783, 0.8098], ["Tm", 0.221, 0.6101, 0.2482], ["Tm", 0.8712, 0.9075, 0.3384], ["Ga", 0.8344, 0.6676, 0.5473], ["Tm", 0.4464, 0.2372, 0.0853], ["O", 0.6435, 0.2081, 0.9145], ["Tm", 0.9641, 0.9143, 0.0369], ["Tm", 0.0111, 0.5825, 0.0345], ["O", 0.4066, 0.5984, 0.8468], ["Tm", 0.2519, 0.4332, 0.8723], ["O", 0.4446, 0.0475, 0.4953], ["O", 0.4545, 0.6043, 0.5917], ["O", 0.5529, 0.9725, 0.97], ["O", 0.1828, 0.7293, 0.838], ["O", 0.1121, 0.7406, 0.1055], ["O", 0.8484, 0.3103, 0.1702], ["Ga", 0.496, 0.1968, 0.5518], ["O", 0.1072, 0.6414, 0.6314], ["O", 0.8159, 0.0152, 0.5775], ["Tm", 0.6409, 0.9632, 0.5088], ["Tm", 0.3456, 0.1284, 0.3331], ["O", 0.1514, 0.2397, 0.3141], ["Ga", 0.1732, 0.3536, 0.1989], ["Ga", 0.0236, 0.6914, 0.7713], ["O", 0.9874, 0.1066, 0.0014], ["Tm", 0.2318, 0.9186, 0.1562], ["O", 0.6311, 0.7533, 0.8367], ["O", 0.8632, 0.8025, 0.181], ["O", 0.0205, 0.8775, 0.7453], ["O", 0.8719, 0.3412, 0.9294], ["O", 0.6069, 0.3277, 0.1586], ["Tm", 0.8792, 0.4689, 0.2886], ["O", 0.2728, 0.4477, 0.6786], ["Ga", 0.2331, 0.7038, 0.9902], ["O", 0.2878, 0.115, 0.1322], ["Tm", 0.1984, 0.9219, 0.7911], ["Tm", 0.5151, 0.4781, 0.2317], ["Ga", 0.9634, 0.9593, 0.6179], ["O", 0.6174, 0.7745, 0.1352], ["O", 0.3372, 0.2814, 0.9389], ["O", 0.6452, 0.1861, 0.4757], ["Ga", 0.6659, 0.2945, 0.7784], ["Ga", 0.0664, 0.1, 0.3082], ["O", 0.7988, 0.2974, 0.6749], ["Ga", 0.3957, 0.7994, 0.3504], ["O", 0.9303, 0.7366, 0.9284], ["O", 0.2873, 0.0762, 0.7125], ["Ga", 0.077, 0.5162, 0.5267], ["O", 0.0365, 0.361, 0.5806], ["O", 0.6983, 0.5671, 0.5846], ["O", 0.3519, 0.7791, 0.0703], ["O", 0.5358, 0.4431, 0.4215], ["Tm", 0.5794, 0.9592, 0.1777], ["Tm", 0.5079, 0.6998, 0.9985], ["O", 0.2606, 0.8525, 0.591], ["O", 0.4007, 0.933, 0.2579], ["O", 0.9332, 0.5718, 0.4559], ["Tm", 0.7172, 0.4124, 0.0248], ["Tm", 0.19, 0.2306, 0.6341], ["Tm", 0.588, 0.6501, 0.4457], ["O", 0.0431, 0.1079, 0.606], ["O", 0.3884, 0.8465, 0.7746], ["O", 0.8613, 0.7046, 0.7069], ["Tm", 0.7163, 0.1902, 0.2711], ["Ga", 0.8001, 0.7919, 0.8383], ["O", 0.7021, 0.5776, 0.298], ["O", 0.7508, 0.7827, 0.4636], ["O", 0.6945, 0.9832, 0.3283], ["O", 0.5035, 0.8196, 0.4706], ["O", 0.2261, 0.7828, 0.3363], ["Tm", 0.9648, 0.3733, 0.7705], ["O", 0.8142, 0.3333, 0.4032], ["Ga", 0.9417, 0.2528, 0.0492], ["Ga", 0.5358, 0.9032, 0.8234], ["O", 0.0666, 0.4919, 0.2196], ["Ga", 0.1629, 0.875, 0.4597], ["O", 0.2084, 0.5227, 0.4231], ["Ga", 0.3887, 0.9646, 0.6305], ["O", 0.2234, 0.5453, 0.0373], ["O", 0.0435, 0.9669, 0.2105], ["O", 0.1671, 0.9566, 0.9727], ["Tm", 0.5736, 0.581, 0.7447], ["O", 0.1935, 0.0228, 0.3919], ["O", 0.0021, 0.8656, 0.4817], ["Tm", 0.8885, 0.1957, 0.5283], ["O", 0.5707, 0.542, 0.062], ["O", 0.5436, 0.3125, 0.6619], ["O", 0.738, 0.0685, 0.1156], ["O", 0.1021, 0.3154, 0.0559], ["Tm", 0.6823, 0.3812, 0.5253], ["O", 0.0406, 0.5304, 0.8481], ["O", 0.5553, 0.9891, 0.6875], ["Ga", 0.7022, 0.0601, 0.9576], ["O", 0.5155, 0.1372, 0.2382], ["O", 0.6625, 0.4485, 0.8394], ["Ga", 0.7479, 0.6849, 0.1746], ["O", 0.3429, 0.376, 0.2051], ["O", 0.4215, 0.6389, 0.3049], ["O", 0.9091, 0.1068, 0.3552], ["Tm", 0.1812, 0.1603, 0.9675], ["O", 0.805, 0.9462, 0.8945], ["O", 0.3466, 0.2577, 0.4983], ["Tm", 0.3619, 0.4503, 0.5094], ["O", 0.8335, 0.5549, 0.1037]]}, "structure_after_r2scan": {"lattice_angstrom": [[11.085, -0.02, -0.086], [-0.02, 11.076, 0.009], [-0.086, 0.009, 11.33]], "sites_fractional": [["Tm", 0.3003, 0.6693, 0.6867], ["O", 0.1306, 0.2756, 0.8119], ["Tm", 0.2158, 0.6117, 0.2425], ["Tm", 0.869, 0.9082, 0.3359], ["Ga", 0.8368, 0.6711, 0.5478], ["Tm", 0.4327, 0.2479, 0.1017], ["O", 0.68, 0.2126, 0.9137], ["Tm", 0.9646, 0.9066, 0.0365], ["Tm", 0.0006, 0.5518, 0.0189], ["O", 0.4069, 0.5878, 0.8396], ["Tm", 0.2605, 0.437, 0.8661], ["O", 0.4454, 0.047, 0.4973], ["O", 0.4539, 0.6045, 0.5906], ["O", 0.5583, 0.9749, 0.9658], ["O", 0.1867, 0.7313, 0.8364], ["O", 0.1042, 0.7447, 0.1075], ["O", 0.843, 0.3104, 0.1694], ["Ga", 0.4975, 0.1969, 0.5527], ["O", 0.1098, 0.6446, 0.6264], ["O", 0.8184, 0.0178, 0.5789], ["Tm", 0.6426, 0.9665, 0.5063], ["Tm", 0.3451, 0.1243, 0.3388], ["O", 0.1528, 0.2386, 0.323], ["Ga", 0.1677, 0.3543, 0.2107], ["Ga", 0.0281, 0.6922, 0.7672], ["O", 0.9759, 0.1102, 0.9923], ["Tm", 0.2283, 0.9187, 0.1586], ["O", 0.6321, 0.7477, 0.8365], ["O", 0.8559, 0.8093, 0.177], ["O", 0.0258, 0.8774, 0.7435], ["O", 0.8989, 0.3812, 0.949], ["O", 0.6045, 0.3311, 0.1629], ["Tm", 0.8741, 0.4727, 0.2871], ["O", 0.2745, 0.4397, 0.6702], ["Ga", 0.2155, 0.7065, 0.9924], ["O", 0.2829, 0.1176, 0.139], ["Tm", 0.2042, 0.9251, 0.7937], ["Tm", 0.5204, 0.4878, 0.2329], ["Ga", 0.9665, 0.959, 0.6174], ["O", 0.6071, 0.7716, 0.1305], ["O", 0.337, 0.2829, 0.945], ["O", 0.6467, 0.1843, 0.4781], ["Ga", 0.6716, 0.292, 0.7748], ["Ga", 0.0658, 0.0991, 0.3099], ["O", 0.8043, 0.2967, 0.675], ["Ga", 0.3923, 0.7992, 0.3527], ["O", 0.9336, 0.7243, 0.9256], ["O", 0.2962, 0.0765, 0.7102], ["Ga", 0.0754, 0.5162, 0.5264], ["O", 0.036, 0.3609, 0.5835], ["O", 0.7, 0.5689, 0.5855], ["O", 0.3436, 0.7716, 0.0728], ["O", 0.5388, 0.4456, 0.4214], ["Tm", 0.5761, 0.9597, 0.1741], ["Tm", 0.4976, 0.6971, 0.9912], ["O", 0.2633, 0.8515, 0.5915], ["O", 0.3988, 0.9315, 0.2591], ["O", 0.9299, 0.5721, 0.4555], ["Tm", 0.7125, 0.4094, 0.0233], ["Tm", 0.1976, 0.2343, 0.6367], ["Tm", 0.5886, 0.6532, 0.4485], ["O", 0.0496, 0.1078, 0.6052], ["O", 0.3924, 0.8433, 0.7786], ["O", 0.8639, 0.7047, 0.7054], ["Tm", 0.7125, 0.1906, 0.2727], ["Ga", 0.8021, 0.7829, 0.8393], ["O", 0.6972, 0.5848, 0.2957], ["O", 0.751, 0.7857, 0.465], ["O", 0.6912, 0.9822, 0.3261], ["O", 0.5015, 0.8217, 0.4715], ["O", 0.222, 0.7812, 0.3369], ["Tm", 0.9688, 0.3683, 0.7721], ["O", 0.8133, 0.3346, 0.4013], ["Ga", 0.9392, 0.2544, 0.0539], ["Ga", 0.5428, 0.9028, 0.8222], ["O", 0.0604, 0.4907, 0.2178], ["Ga", 0.1617, 0.8704, 0.4618], ["O", 0.2004, 0.5226, 0.4185], ["Ga", 0.3932, 0.9619, 0.6302], ["O", 0.2119, 0.5441, 0.0293], ["O", 0.0406, 0.9724, 0.2062], ["O", 0.1661, 0.9591, 0.9732], ["Tm", 0.5753, 0.5764, 0.742], ["O", 0.1926, 0.0169, 0.3898], ["O", 0.0002, 0.8646, 0.4822], ["Tm", 0.8938, 0.1966, 0.5273], ["O", 0.5631, 0.5377, 0.0553], ["O", 0.5482, 0.3112, 0.6622], ["O", 0.7338, 0.0706, 0.1189], ["O", 0.1017, 0.3077, 0.0698], ["Tm", 0.6856, 0.3819, 0.5249], ["O", 0.0516, 0.5287, 0.8321], ["O", 0.5603, 0.9841, 0.6857], ["Ga", 0.7124, 0.0577, 0.9614], ["O", 0.5125, 0.1379, 0.2419], ["O", 0.6698, 0.4462, 0.8367], ["Ga", 0.743, 0.6886, 0.1693], ["O", 0.3369, 0.3883, 0.2127], ["O", 0.4178, 0.6379, 0.3115], ["O", 0.9087, 0.1061, 0.3571], ["Tm", 0.1771, 0.1621, 0.9721], ["O", 0.8072, 0.9359, 0.901], ["O", 0.3491, 0.2583, 0.4976], ["Tm", 0.3601, 0.4536, 0.5002], ["O", 0.8252, 0.5572, 0.1052]]}, "run_times": ["r²SCAN and HSE06 on the channel's crystal in our DFT code (8 atoms): 279 s on 16 vCPUs (AMD EPYC).", "melt, quench and vibrations of the glass with PET-MAD, 6 runs (105 atoms): 3,991 to 8,669 s each on 4 vCPUs (AMD EPYC).", "r²SCAN relaxation of the glass in our DFT code, 6 runs (105 atoms): 223 to 891 s each on 16 vCPUs (AMD EPYC, Intel Xeon).", "levels of the glass in our DFT code, once with HSE06 and twice with dielectric-dependent PBE0, 6 runs (105 atoms): 265 to 707 s each on 16 vCPUs (AMD EPYC, Intel Xeon).", "melt and quench of the insulator on the channel with PET-MAD, 10 runs (250 atoms): 590 to 1,364 s each on 16 vCPUs (AMD EPYC, Intel Xeon).", "r²SCAN relaxation of the stack in our DFT code, 10 runs (250 atoms): 371 to 1,033 s each on 16 vCPUs (AMD EPYC, Intel Xeon)."]}